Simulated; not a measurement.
{"formula": "Ba2Pd3CuGa4", "space_group": "P-4m2", "property": "relaxed structure and formation energy", "method": {"name": "r²SCAN", "program": "dft", "known_error": "On alloys and other crystals with few anions or none in our tests, it missed measured formation enthalpies by 0.05 eV per atom and volumes by 1.5% on average. Its competing phases and elements may have used any of our builds. Put on one zero, their energies agreed within 0.13 meV per atom in nine of ten, but about one magnetic run in fifty ended in another state."}, "notes": ["A learned potential took the relaxation's first steps, and DFT finished it. No distortion of lower symmetry was looked for, except any that an order of spins or orbitals brings, so the crystal may be unstable against one.", "The hull is built from a list of measured and predicted phases of these elements, in the same method. Most of those were relaxed by a learned potential and then loosely by DFT, which in a few left the potential's cell as it was.", "In our tests the cohesive energies of 22 transition metals missed by 0.4 eV per atom on average, and a compound carries its elements' errors in proportion.", "The states at the Fermi level are averaged over about 0.1 eV.", "A label such as Pd1 counts that element's sites, in the structure's order.", "The formation energy is relative to bcc Ba, fcc Pd (ferromagnetic in r²SCAN, unlike the real metal; the moments lower that metal by about 10 meV per Pd atom), fcc Cu and α-Ga.", "Our list of phases has no other structure of this formula, so none was compared."], "values": {"formation_energy_eV_per_atom": -0.582, "energy_above_hull_meV_per_atom": 59, "cohesive_energy_eV_per_atom": 3.74, "band_gap_eV": 0.0, "states_at_fermi_level_per_eV_per_atom": 0.5, "unenhanced_sommerfeld_coefficient_mJ_per_K2_per_mol_of_atoms": 1.17, "density_g_per_cm3": 7.36, "volume_Å3_per_atom": 21.11, "magnetic_order": "none", "dimensions_of_bonding": 3, "is_polar": false, "nearest_neighbours_Å": {"Cu–Ga": 2.53, "Pd–Ga": 2.53, "Ba–Pd": 3.41}, "neighbours": {"Ba": "6 Pd (2 at 3.41 and 4 at 3.45 Å), 2 Cu at 3.41 Å and 8 Ga at 3.48 Å", "Pd1": "4 Ga at 2.53 Å, 4 Cu at 3.18 Å and 4 Ba at 3.41 Å", "Pd2": "5 Ga (4 at 2.61 and 1 at 2.74 Å) and 4 Ba at 3.45 Å", "Cu": "4 Ga at 2.53 Å, 4 Pd at 3.18 Å and 4 Ba at 3.41 Å", "Ga1 and Ga2": "4 Pd at 2.61 Å, 4 Ga at 3.18 Å and 4 Ba at 3.48 Å", "Ga3": "3 Pd (2 at 2.53 and 1 at 2.74 Å), 2 Cu at 2.53 Å and 4 Ba at 3.48 Å"}, "lowest_mixture_of_other_formulas": [{"formula": "BaPd2Ga2", "space_group": "P2_1/c", "share_of_atoms": 0.75, "formation_energy_eV_per_atom": -0.739, "structure_is_by_analogy": true}, {"formula": "BaGa2", "space_group": "P6/mmm", "share_of_atoms": 0.15, "formation_energy_eV_per_atom": -0.577, "structure_is_from": "the Materials Project"}, {"formula": "Cu", "share_of_atoms": 0.1}], "energy_above_that_mixture_meV_per_atom": 59}, "structure": {"cell": {"a": 4.501, "c": 10.424}, "sites": [["Ba", "2g", 0, 0.5, 0.2456], ["Pd", "1a", 0, 0, 0], ["Pd", "2g", 0, 0.5, 0.6259], ["Cu", "1b", 0.5, 0.5, 0], ["Ga", "1c", 0.5, 0.5, 0.5], ["Ga", "1d", 0, 0, 0.5], ["Ga", "2g", 0, 0.5, 0.8886]], "relaxed_in": "r²SCAN", "before_relaxation": {"source": "a calculated one from the Alexandria database", "space_group": "P-4m2", "cell": {"a": 4.559, "c": 10.501}, "sites": [["Ba", "2g", 0, 0.5, 0.2448], ["Pd", "1a", 0, 0, 0], ["Pd", "2g", 0, 0.5, 0.6257], ["Cu", "1b", 0.5, 0.5, 0], ["Ga", "1c", 0.5, 0.5, 0.5], ["Ga", "1d", 0, 0, 0.5], ["Ga", "2g", 0, 0.5, 0.8881]]}}, "notes_on_the_results": {"notes": ["No lower state came from starting with parallel or opposed spins."]}, "run_times": {"relaxation_and_ground_state": ["The learned potential PET-MAD, first guess at the structure, which DFT may not use (10 atoms): 12 s on 4 vCPUs (AMD EPYC).", "r²SCAN single point, 11 runs: from 13 s (10 atoms, 144 k-points, light settings) to 54 s (20 atoms, 72 k-points, spin-polarised, light settings) on 4 vCPUs (AMD EPYC), summing to 5.0 min.", "r²SCAN single point (20 atoms, 72 k-points, spin-polarised, light settings): 24 s on 16 vCPUs (AMD EPYC).", "r²SCAN relaxation (10 atoms, 192 k-points, 5 steps): 12 s on 16 vCPUs (AMD EPYC).", "r²SCAN single point with band energies (10 atoms, 216 k-points, bands at 121 k-points): 19 s on 16 vCPUs (AMD EPYC).", "Together these used 35 vCPU-minutes."]}}